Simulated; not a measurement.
{"formula": "NiPd4Pt2", "space_group": "Cmmm", "property": "relaxed structure and formation energy", "method": {"name": "r²SCAN", "program": "dft", "known_error": "On magnetic metals in our tests, it missed measured formation enthalpies by 0.08 eV per atom and volumes by 2% on average. Its competing phases and elements may have used any of our builds. Put on one zero, their energies agreed within 0.13 meV per atom in nine of ten, but about one magnetic run in fifty ended in another state."}, "notes": ["A learned potential took the relaxation's first steps, and DFT finished it. No distortion of lower symmetry was looked for, except any that an order of spins or orbitals brings, so the crystal may be unstable against one.", "The values with spin–orbit coupling rest on a further run, with no atom moved and the spins started along c. All the others leave it out.", "The hull is built from a list of measured and predicted phases of these elements, in the same method. Most of those were relaxed by a learned potential and then loosely by DFT, which in a few left the potential's cell as it was.", "In our tests the cohesive energies of 22 transition metals missed by 0.4 eV per atom on average, and a compound carries its elements' errors in proportion.", "The states at the Fermi level are averaged over about 0.1 eV.", "A label such as Pd1 counts that element's sites, in the structure's order.", "The formation energy is relative to ferromagnetic fcc Ni, fcc Pd (ferromagnetic in r²SCAN, unlike the real metal; the moments lower that metal by about 10 meV per Pd atom) and fcc Pt.", "Our list of phases has no other structure of this formula, so none was compared.", "r²SCAN can give a metal moments that are too large, or that the real one lacks, and can choose the wrong order."], "caution": "Some of these results are doubtful; see the notes after them.", "structure": {"cell": {"a": 2.726, "b": 27.605, "c": 2.725}, "sites": [["Ni", "2a", 0, 0, 0], ["Pd", "4i", 0, 0.1354, 0], ["Pd", "4j", 0, 0.4382, 0.5], ["Pt", "4j", 0, 0.2911, 0.5]], "relaxed_in": "r²SCAN", "before_relaxation": {"source": "a calculated one from the Alexandria database", "space_group": "Cmmm", "cell": {"a": 2.75, "b": 27.95, "c": 2.75}, "sites": [["Ni", "2a", 0, 0, 0], ["Pd", "4i", 0, 0.1359, 0], ["Pd", "4j", 0, 0.4375, 0.5], ["Pt", "4j", 0, 0.2909, 0.5]]}}, "values": {"formation_energy_eV_per_atom": 0.007, "energy_above_hull_meV_per_atom": 75, "cohesive_energy_eV_per_atom": 4.62, "band_gap_eV": 0.0, "states_at_fermi_level_per_eV_per_atom": 1.1, "unenhanced_sommerfeld_coefficient_mJ_per_K2_per_mol_of_atoms": 2.58, "density_g_per_cm3": 14.16, "volume_Å3_per_atom": 14.65, "magnetic_order": "ferromagnetic", "kind_of_order_is_decided_in_this_method": false, "net_moment_μB_per_formula_unit": 2.13, "formation_energy_with_spin_orbit_eV_per_atom": 0.006, "band_gap_with_spin_orbit_eV": 0.0, "states_at_fermi_level_with_spin_orbit_per_eV_per_atom": 1.05, "dimensions_of_bonding": 3, "is_polar": false, "nearest_neighbours_Å": {"Ni–Pd": 2.57, "Pt–Pt": 2.65, "Pd–Pd": 2.73}, "neighbours": {"Ni": "8 Pd at 2.57 Å and 4 Ni at 2.73 Å [cuboctahedron]", "Pd1": "8 Pd (4 at 2.73 and 4 at 2.80 Å) and 4 Pt at 2.80 Å [cuboctahedron]", "Pd2": "4 Ni at 2.57 Å and 8 Pd (4 at 2.73 and 4 at 2.80 Å) [cuboctahedron]", "Pt": "6 Pt (2 at 2.65 and 4 at 2.73 Å) and 4 Pd at 2.80 Å"}, "lowest_mixture_of_other_formulas": [{"formula": "NiPd2Pt2", "space_group": "I4/mmm", "share_of_atoms": 0.714, "formation_energy_eV_per_atom": -0.096, "structure_is_by_analogy": true}, {"formula": "Pd", "share_of_atoms": 0.286}], "energy_above_that_mixture_meV_per_atom": 75}, "notes_on_the_results": {"notes": ["The magnetic order is undecided, since the lowest states are too close to rank with confidence."]}, "run_times": {"relaxation_and_ground_state": ["The learned potential PET-OMat, first guess at the structure, which DFT may not use (7 atoms): 8 s on 4 vCPUs (AMD EPYC).", "r²SCAN single point, 10 runs (7 atoms): from 13 s (90 k-points, spin-polarised) to 38 s (768 k-points, spin-polarised, light settings) on 4 vCPUs (AMD EPYC), summing to 3.9 min.", "r²SCAN single point, 12 runs (spin-polarised): from 14 s (14 atoms, 240 k-points, light settings) to 2.8 min (28 atoms, 280 k-points, light settings) on 16 vCPUs, summing to 8.5 min.", "r²SCAN relaxation, 4 runs (spin-polarised): from 15 s (7 atoms, 360 k-points, 5 steps) to 35 s (14 atoms, 432 k-points, 4 steps) on 16 vCPUs (AMD EPYC), summing to 92 s.", "r²SCAN single point with band energies (7 atoms, 864 k-points, bands at 386 k-points, spin-polarised): 27 s on 16 vCPUs (AMD EPYC).", "r²SCAN single point with density of states (7 atoms, 264 k-points, 2,112-point k-mesh for the density of states, spin-polarised): 18 s on 16 vCPUs (AMD EPYC).", "r²SCAN+SOC single point with density of states (7 atoms, 264 k-points, 2,112-point k-mesh for the density of states): 44 s on 16 vCPUs (AMD EPYC).", "Together these used 3.3 vCPU-hours."]}}